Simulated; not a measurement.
{"formula": "DyTeI", "space_group": "Pmmn", "property": "band gap", "method": {"name": "HSE06, without phonons or spin–orbit coupling, but for the values that name the coupling", "program": "our DFT code", "known_error": "In our tests on six semiconductors with 4f electrons in the core, HSE06's gap was narrower than the measured one, mostly an edge of absorption, by 0.35 eV on average and by up to 0.6."}, "notes": ["Real 4f levels can lie within the gap, and absorb light below it.", "Coordinates of k are in the reciprocal axes of the conventional cell.", "The remaining notes are on the crystal's structure and ground state.", "Dy is calculated as trivalent, with its 4f electrons held in the core, so their moment and levels are left out. Its PAW file is pslibrary's, regenerated with an added f projector that was set by agreement with VASP.", "The ground state's values with spin–orbit coupling are our DFT code's without it, plus the changes that VASP finds in r²SCAN, since our DFT code can't add it with our PAW files that hold 4f electrons in the core."], "caution": "The crystal's structure or ground state is in some doubt; see the notes after the results.", "values": {"band_gap_eV": 1.99, "gap_type": "indirect", "valence_top_at": "Γ", "conduction_bottom_at": "zone-boundary point k = (0.5, 0, 0)", "least_direct_gap_eV": 2.02, "least_direct_gap_at": "Γ", "band_gap_with_spin_orbit_eV": 1.74, "least_direct_gap_with_spin_orbit_eV": 1.77}, "structure": {"origin_choice": 2, "cell": {"a": 4.31, "b": 6.08, "c": 8.64}, "sites": [["Dy", "2a", 0.25, 0.25, 0.1343], ["Te", "2b", 0.25, 0.75, 0.1185], ["I", "2b", 0.25, 0.75, 0.6199]], "relaxed_in": "r²SCAN+rVV10", "starting_structure": "a calculated one, made by putting other elements into a structure from the Materials Project or the Crystallography Open Database and relaxing it with the learned potential PET-OMat"}, "ground_state": {"method": "r²SCAN+rVV10", "program": "our DFT code", "energy_above_hull_meV_per_atom": 4, "band_gap_eV": 1.63, "band_gap_with_spin_orbit_eV": 1.38, "magnetic_order_without_4f_moments": "none"}, "notes_on_the_results": {"notes": ["The gap with spin–orbit coupling is HSE06's, less the 0.25 eV that the coupling takes from the gap in VASP's r²SCAN on this structure. That is only an estimate, and may be too wide, since VASP's band edges weren't searched for. The least direct gap with it is estimated in the same way. The coupling can't be added in our DFT code, since our PAW files with 4f electrons in the core are only scalar-relativistic.", "The remaining notes are on the crystal's structure and ground state.", "The crystal's relaxation moved far from the starting structure.", "The ground state's band edges weren't searched for again with spin–orbit coupling, so its gap with that may be too wide."]}, "run_times": {"this_property": ["Our DFT code, HSE06 single point with band energies (6 atoms, 54 k-points, bands at 4 k-points): 2.5 min on 16 vCPUs (Intel Xeon)."]}}